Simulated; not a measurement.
{"formula": "C4H14CaN2O7", "space_group": "P-1", "property": "band gap", "method": {"name": "HSE06, without phonons or spin–orbit coupling, but for the values that name the coupling", "program": "dft"}, "notes": ["Coordinates of k are in the reciprocal axes of the conventional cell."], "caution": "The crystal's structure or ground state is in some doubt; see the notes after the results.", "values": {"band_gap_eV": 6.23, "gap_type": "indirect", "valence_top_at": "zone-boundary point k = (0.5, 0, −0.5)", "conduction_bottom_at": "zone-boundary point k = (0, 0.5, 0)", "least_direct_gap_eV": 6.49, "least_direct_gap_at": "zone-boundary point k = (0, 0.5, 0)", "band_gap_with_spin_orbit_eV": 6.23}, "structure": {"cell": {"a": 5.936, "b": 9.491, "c": 9.144, "alpha": 82.14, "beta": 88.54, "gamma": 76.95}, "sites": [["Ca", "2i", 0.2181, 0.1137, 0.3866], ["C", "2i", 0.1108, 0.8863, 0.8977], ["C", "2i", 0.0331, 0.2186, 0.0327], ["C", "2i", 0.1628, 0.4727, 0.2847], ["C", "2i", 0.4211, 0.4066, 0.3055], ["O", "2i", 0.0628, 0.9438, 0.7657], ["O", "2i", 0.1526, 0.8622, 0.4708], ["O", "2i", 0.2705, 0.9088, 0.9717], ["O", "2i", 0.4006, 0.7708, 0.2349], ["O", "2i", 0.3936, 0.056, 0.6354], ["O", "2i", 0.4412, 0.5176, 0.7484], ["O", "2i", 0.4782, 0.2792, 0.3747], ["N", "2i", -0.0237, 0.619, 0.6334], ["N", "2i", 0.2566, 0.1893, 0.1072], ["H", "2i", -0.0656, 0.3282, 0.048], ["H", "2i", 0.1296, 0.5854, 0.3099], ["H", "2i", -0.0268, 0.6097, 0.5242], ["H", "2i", 0.2033, 0.824, 0.3778], ["H", "2i", 0.1455, 0.5869, 0.668], ["H", "2i", 0.124, 0.4823, 0.1669], ["H", "2i", 0.0449, 0.2127, 0.9138], ["H", "2i", 0.2758, 0.8063, 0.5413], ["H", "2i", 0.2753, 0.0154, 0.6968], ["H", "2i", 0.3451, 0.8172, 0.134], ["H", "2i", 0.3406, 0.2698, 0.0731], ["H", "2i", 0.4379, 0.1302, 0.6879], ["H", "2i", 0.3595, 0.0992, 0.0721], ["H", "2i", 0.4601, 0.665, 0.2324]], "relaxed_in": "r²SCAN+rVV10", "starting_structure": "a measured one from the Crystallography Open Database"}, "ground_state": {"method": "r²SCAN+rVV10", "program": "dft", "energy_above_hull_meV_per_atom": 76, "band_gap_eV": 4.99, "magnetic_order": "none"}, "notes_on_the_results": {"notes": ["Spin–orbit coupling doesn't change the gap in r²SCAN on this structure, and so is taken not to change HSE06's.", "The remaining notes are on the crystal's structure and ground state.", "The crystal's relaxation moved far from the starting structure."], "on_the_method": {"known_error": "In our tests on 19 crystals other than halides to which it gave over 6 eV, HSE06 missed the measured gap, mostly an edge of absorption, by 0.65 eV on average, and was usually too narrow."}}, "run_times": {"this_property": ["HSE06 single point with band energies (56 atoms, 12 k-points, bands at 4 k-points): 55 s on 16 vCPUs (Intel Xeon).", "r²SCAN single point, 2 runs (56 atoms): 8 s (24 k-points) and 25 s (84 k-points) on 16 vCPUs (AMD EPYC).", "r²SCAN single point with band energies, 3 runs (56 atoms, 24 k-points): from 10 s (bands at 15 k-points) to 26 s (bands at 85 k-points) on 16 vCPUs (AMD EPYC), summing to 56 s.", "r²SCAN+SOC single point with band energies (56 atoms, 24 k-points, with a search for the band edges over many further k-points): 43 s on 16 vCPUs (AMD EPYC).", "Together these used 50 vCPU-minutes.", "Of these, the runs added for a study of the band edges with spin–orbit coupling (methods run: r²SCAN, r²SCAN+SOC) used 35 vCPU-minutes.", "A calculation may also rest on runs that weren't added for it."]}}